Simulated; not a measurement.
{"material": "Tb on 6H-SiC(0001)", "family": "contacts to silicon carbide", "design": {"semiconductor": "6H-SiC", "face": "(0001)", "contact": "Tb"}, "name": "Tb on 6H-SiC(0001)", "semiconductor": "6H-SiC", "semiconductor_face": "(0001)", "contact": "Tb", "contact_structure": "hcp", "contact_space_group": "P6_3/mmc", "spin": "none, so any magnetic order is left out", "terminating_element": null, "segregated_element": null, "method": "Periodic cells of alternating semiconductor and contact, each with two interfaces and its own orientation of the contact, which takes the strain. The learned potential PET-MAD chose each cell's endings and arrangement. Our DFT code then relaxed all but the semiconductor's middle in r²SCAN (PAW, 480 eV). A barrier joins r²SCAN's Fermi level to the bulk's HSE06 band edges through the electrostatic potential in that middle, with spin–orbit coupling in the valence edge. It is the named face's, and the interface energy is the mean of that face's and the opposite one's. The interface energy is against the bulk semiconductor and the strained contact, whose strain energy is the learned potential's, at the chemical potentials given, which are in the middle of any range that is left free, and against the pure element for any added atoms. That with no reservoir has each cell at the potentials that favour it least, of those that the two crystals allow. A relaxation has settled once its forces are under 0.12 eV/Å and the next step promises under 0.03 eV, or once they are under 0.35 eV/Å and two steps have gained under 0.03 eV.", "check_against_measurements": {"summary": "This method failed its comparison with measurements on such contacts. Against 8 published barriers of cleanly laid or reacted contacts on bare 6H-SiC, it was 0.39 eV off (root mean square), and 0.18 eV too high on average. Seven more, on oxygen-covered 3C-SiC, were 0.71 eV too low. Over all 15, the difference between two contacts was 0.51 eV off, which is worse than the 0.41 eV of predicting none, and had the right sign in only 12 of 23 pairs that differ by 0.2 eV or more. Most compounds, and interface energies, are unchecked. The calculated gaps are 0.11 to 0.14 eV under the measured ones in Hara's thesis (Kyoto University). So these values are this method's, and aren't known to be a real contact's.", "properties": {}}, "known_limit": "Where our DFT code holds a lanthanide's 4f shell in the core, it uses pslibrary's PAW files with an added f projector. That projector was set by agreement with VASP, so a repeat in VASP isn't wholly independent.", "notes": ["with one cell, the barrier is that of the arrangement found, and another search could give a different one", "on this polar face the barrier is rough, as the potential's slope in the semiconductor's middle is followed in a straight line to the face", "the 4f electrons of Tb are held in the core, as for a trivalent atom", "every interface is clean and at 0 K; the search lets the outer 3 to 4 Å of each crystal mix, which for a reactive metal can take up most or all of the contact, as that may be only 11 Å thick", "the search is short and can miss the lowest arrangement, and the barriers have no image lowering or band bending", "the k-mesh is shifted to leave out the zone's centre, so states at a band's very edge aren't sampled; a negative barrier means that the Fermi level lies in the band, and its size is rough", "VASP supplied the band edges' small steps from the k-mesh to the true extrema, and the spin–orbit shift", "the learned potential was given Y in place of Tb", "the search could add or remove outer atoms, so the element that meets the contact needn't be the one that usually ends this face"], "electron_barrier_eV": 0.83, "hole_barrier_eV": 2.08, "hse06_band_gap_eV": 2.91, "interface_energy_J_per_m2": 0.93, "interface_energy_with_no_reservoir_J_per_m2": 1.02, "values_are": "means over the cells", "cells_without_a_result": 0, "barrier_standard_error_eV": 0.27, "barrier_standard_error_is": "from the 0.27 eV by which such a contact's cells usually scatter", "chemical_potentials_against_the_elements_eV": {"Si": -0.36, "C": -0.36, "Tb": 0.0}, "cells": [{"contact_face": "(0001)", "contact_strains_percent": [-2.7, -2.7], "area_angstrom2": 32.8, "formula": "C33Si32Tb15", "electron_barrier_eV": 0.83, "hole_barrier_eV": 2.08, "interface_energy_J_per_m2": 0.93, "rough_electron_barrier_at_the_opposite_face_eV": 1.49, "depth_of_the_deepest_atom_whose_bonding_differs_from_the_bulks_angstrom": 5.1, "k_mesh": [6, 6, 1], "largest_force_eV_per_angstrom": 0.092, "relaxation_settled": true, "thickest_mixed_layer_angstrom": 0.0, "contact_atoms": 15, "contact_atoms_over_3.6_angstrom_from_the_semiconductors": 9, "structure_from_the_learned_potential": {"lattice_angstrom": [[6.153, 0.0, 0.0], [-3.077, 5.329, 0.0], [-2.0, 1.748, 34.974]], "species": ["Tb", "Tb", "Tb", "Tb", "Tb", "Tb", "C", "C", "C", "C", "Si", "Si", "Si", "Si", "C", "C", "C", "C", "Si", "Si", "Si", "Si", "C", "C", "C", "C", "Si", "Si", "Si", "Si", "C", "C", "C", "C", "Si", "Si", "Si", "Si", "C", "C", "C", "C", "Si", "Si", "Si", "Si", "C", "C", "C", "C", "Si", "Si", "Si", "Si", "C", "C", "C", "C", "Si", "Si", "Si", "Si", "C", "C", "Si", "C", "Si", "Si", "Si", "C", "C", "Tb", "Tb", "Tb", "Tb", "Tb", "Tb", "Tb", "Tb", "Tb"], "cartesian_positions_angstrom": [[2.555, 4.402, -15.399], [-0.481, 2.707, -15.397], [2.498, 0.928, -15.399], [4.58, 0.909, -12.65], [-1.568, 4.455, -12.486], [1.518, 2.673, -12.198], [3.087, 3.554, -10.448], [-0.01, 3.56, -10.446], [1.536, 0.878, -10.447], [4.614, 0.888, -10.333], [-0.02, 1.766, -9.777], [1.54, 4.462, -9.779], [3.091, 1.763, -9.777], [-1.538, 4.439, -9.729], [0.007, 1.781, -7.872], [1.537, 4.431, -7.873], [3.067, 1.78, -7.872], [-1.54, 4.44, -7.851], [6.146, 0.003, -7.239], [4.613, 2.657, -7.239], [1.537, 2.664, -7.236], [3.081, 0.002, -7.239], [-0.002, 0.0, -5.346], [4.614, 2.663, -5.345], [3.076, 0.0, -5.345], [1.537, 2.664, -5.341], [1.538, 4.44, -4.72], [3.076, 1.776, -4.72], [-1.539, 4.44, -4.723], [-0.001, 1.776, -4.72], [1.538, 4.441, -2.831], [3.077, 1.776, -2.831], [-1.538, 4.441, -2.831], [0.0, 1.776, -2.831], [0.0, 3.553, -2.204], [1.538, 0.888, -2.204], [3.077, 3.553, -2.204], [4.615, 0.888, -2.204], [0.0, 3.553, -0.317], [1.538, 0.888, -0.317], [3.077, 3.553, -0.317], [4.615, 0.888, -0.317], [0.0, 0.0, 0.314], [4.615, 2.664, 0.314], [3.077, 0.0, 0.314], [1.538, 2.664, 0.314], [0.0, 0.0, 2.206], [4.615, 2.664, 2.206], [3.077, 0.0, 2.206], [1.538, 2.664, 2.206], [0.0, 3.553, 2.831], [1.538, 0.888, 2.831], [3.077, 3.553, 2.831], [4.615, 0.888, 2.831], [-0.036, 3.552, 4.683], [1.542, 0.928, 4.744], [3.116, 3.548, 4.697], [4.607, 0.85, 4.799], [1.538, 4.34, 5.322], [3.092, 1.803, 5.397], [-1.532, 4.483, 5.343], [-0.022, 1.799, 5.356], [-1.523, 4.575, 7.223], [0.012, 1.998, 7.238], [1.498, 3.253, 7.419], [3.046, 2.033, 7.347], [-1.497, 2.84, 7.969], [0.236, 0.322, 8.102], [2.827, 0.328, 8.18], [1.514, 4.747, 8.715], [1.466, 0.632, 9.543], [2.551, 2.701, 10.268], [-0.472, 0.868, 10.841], [-0.45, 4.402, 10.885], [0.608, 2.643, 13.716], [3.586, 4.375, 13.716], [3.612, 0.92, 13.719], [2.601, 2.65, 16.681], [-0.474, 4.426, 16.628], [-0.474, 0.874, 16.641]]}, "structure_relaxed_in_r2scan": {"lattice_angstrom": [[6.153, 0.0, 0.0], [-3.077, 5.329, 0.0], [-2.006, 1.768, 34.747]], "species": ["Tb", "Tb", "Tb", "Tb", "Tb", "Tb", "C", "C", "C", "C", "Si", "Si", "Si", "Si", "C", "C", "C", "C", "Si", "Si", "Si", "Si", "C", "C", "C", "C", "Si", "Si", "Si", "Si", "C", "C", "C", "C", "Si", "Si", "Si", "Si", "C", "C", "C", "C", "Si", "Si", "Si", "Si", "C", "C", "C", "C", "Si", "Si", "Si", "Si", "C", "C", "C", "C", "Si", "Si", "Si", "Si", "C", "C", "Si", "C", "Si", "Si", "Si", "C", "C", "Tb", "Tb", "Tb", "Tb", "Tb", "Tb", "Tb", "Tb", "Tb"], "cartesian_positions_angstrom": [[2.572, 4.34, -15.399], [-0.426, 2.717, -15.401], [2.468, 0.936, -15.403], [4.615, 0.889, -12.684], [-1.539, 4.437, -12.492], [1.534, 2.666, -12.146], [3.09, 3.561, -10.444], [-0.016, 3.564, -10.442], [1.534, 0.873, -10.444], [4.613, 0.89, -10.342], [-0.027, 1.765, -9.776], [1.537, 4.47, -9.776], [3.098, 1.763, -9.777], [-1.541, 4.442, -9.725], [0.005, 1.782, -7.87], [1.537, 4.434, -7.87], [3.068, 1.781, -7.871], [-1.54, 4.442, -7.854], [6.147, 0.004, -7.241], [4.613, 2.66, -7.242], [1.537, 2.666, -7.238], [3.08, 0.004, -7.242], [-0.002, 0.001, -5.344], [4.614, 2.664, -5.345], [3.076, 0.001, -5.345], [1.537, 2.665, -5.34], [1.538, 4.441, -4.721], [3.076, 1.777, -4.722], [-1.539, 4.441, -4.724], [-0.001, 1.777, -4.721], [1.538, 4.441, -2.831], [3.077, 1.776, -2.831], [-1.538, 4.441, -2.831], [0.0, 1.776, -2.831], [0.0, 3.553, -2.204], [1.538, 0.888, -2.204], [3.077, 3.553, -2.204], [4.615, 0.888, -2.204], [0.0, 3.553, -0.317], [1.538, 0.888, -0.317], [3.077, 3.553, -0.317], [4.615, 0.888, -0.317], [0.0, 0.0, 0.314], [4.615, 2.664, 0.314], [3.077, 0.0, 0.314], [1.538, 2.664, 0.314], [0.0, 0.0, 2.206], [4.615, 2.664, 2.206], [3.077, 0.0, 2.206], [1.538, 2.664, 2.206], [0.0, 3.553, 2.831], [1.538, 0.888, 2.831], [3.077, 3.553, 2.831], [4.615, 0.888, 2.831], [-0.039, 3.55, 4.679], [1.541, 0.931, 4.74], [3.118, 3.55, 4.693], [4.608, 0.852, 4.798], [1.537, 4.342, 5.306], [3.093, 1.805, 5.399], [-1.532, 4.484, 5.343], [-0.022, 1.8, 5.365], [-1.516, 4.584, 7.218], [0.03, 1.998, 7.249], [1.51, 3.24, 7.419], [3.058, 2.029, 7.34], [-1.486, 2.846, 7.976], [0.259, 0.33, 8.133], [2.846, 0.314, 8.188], [1.529, 4.749, 8.703], [1.501, 0.631, 9.549], [2.58, 2.766, 10.211], [-0.404, 0.913, 10.922], [-0.442, 4.472, 11.012], [0.693, 2.631, 13.703], [3.543, 4.364, 13.685], [3.629, 1.019, 13.688], [2.604, 2.646, 16.664], [-0.475, 4.42, 16.382], [-0.483, 0.865, 16.504]]}}], "notes_on_the_results": {"notes": ["the search could add or remove atoms at the chemical potentials given, as if from a reservoir, and the interface energy includes what that gained; had the two crystals been their only source, with pure elements left over, the same cells would give 1.02 J/m², or less if those elements reacted in turn"]}, "run_times": ["structure search with the learned potential PET-MAD (80 atoms): 452 s on 16 vCPUs (AMD EPYC).", "r²SCAN relaxation in our DFT code (80 atoms): 140 s on 16 vCPUs (Intel Xeon).", "r²SCAN single point in our DFT code (80 atoms): 312 s on 16 vCPUs (Intel Xeon)."]}